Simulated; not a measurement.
{"formula": "Mg2Pd3Ga", "space_group": "P-3m1", "property": "relaxed structure and formation energy", "method": {"name": "r²SCAN", "program": "our DFT code", "known_error": "On alloys and other crystals with few anions or none in our tests, it missed measured formation enthalpies by 0.05 eV per atom and volumes by 1.5% on average. Its competing phases and elements may have used any of our builds. Put on one zero, their energies agreed within 0.13 meV per atom in nine of ten, but about one magnetic run in fifty ended in another state."}, "notes": ["A learned potential took the relaxation's first steps, and DFT finished it. No distortion of lower symmetry was looked for, except any that an order of spins or orbitals brings, so the crystal may be unstable against one.", "The hull is built from a list of measured and predicted phases of these elements, in the same method. Most of those were relaxed by a learned potential and then loosely by DFT, which in a few left the potential's cell as it was.", "In our tests the cohesive energies of 22 transition metals missed by 0.4 eV per atom on average, and a compound carries its elements' errors in proportion.", "The states at the Fermi level are averaged over about 0.1 eV.", "A label such as Pd1 counts that element's sites, in the structure's order.", "The formation energy is relative to hcp Mg, fcc Pd (ferromagnetic in r²SCAN, unlike the real metal; the moments lower that metal by about 10 meV per Pd atom) and α-Ga."], "structure": {"cell": {"a": 4.409, "c": 5.393}, "sites": [["Mg", "2d", "1/3", "2/3", 0.1658], ["Pd", "1a", 0, 0, 0], ["Pd", "2d", "1/3", "2/3", 0.6586], ["Ga", "1b", 0, 0, 0.5]], "relaxed_in": "r²SCAN", "before_relaxation": {"source": "a guess, made by putting other elements into another crystal's structure, and relaxing or resizing it with learned potentials", "space_group": "P-3m1", "cell": {"a": 4.413, "c": 5.394}, "sites": [["Mg", "2d", "1/3", "2/3", 0.1672], ["Pd", "1a", 0, 0, 0], ["Pd", "2d", "1/3", "2/3", 0.6594], ["Ga", "1b", 0, 0, 0.5]]}}, "values": {"formation_energy_eV_per_atom": -0.717, "energy_above_hull_meV_per_atom": 0, "cohesive_energy_eV_per_atom": 3.81, "band_gap_eV": 0.0, "states_at_fermi_level_per_eV_per_atom": 0.37, "unenhanced_sommerfeld_coefficient_mJ_per_K2_per_mol_of_atoms": 0.87, "density_g_per_cm3": 8.0, "volume_Å3_per_atom": 15.13, "magnetic_order": "none", "dimensions_of_bonding": 3, "is_polar": false, "nearest_neighbours_Å": {"Mg–Pd": 2.66, "Pd–Ga": 2.69}, "neighbours": {"Mg": "8 Pd at 2.66 to 2.73 Å, 3 Mg at 3.11 Å and 3 Ga at 3.12 Å", "Pd1": "2 Ga at 2.70 Å, 6 Mg at 2.70 Å and 6 Pd at 3.14 Å", "Pd2": "5 Mg (1 at 2.66, 3 at 2.72 and 1 at 2.73 Å), 3 Ga at 2.69 Å and 6 Pd (3 at 3.07 and 3 at 3.14 Å)", "Ga": "8 Pd (6 at 2.69 and 2 at 2.70 Å) and 6 Mg at 3.12 Å"}, "lowest_mixture_of_other_formulas": [{"formula": "Mg3Pd4Ga", "space_group": "I4/mmm", "share_of_atoms": 0.667, "formation_energy_eV_per_atom": -0.717, "structure_is_from": "Alexandria"}, {"formula": "MgPd2Ga", "space_group": "Fm-3m", "share_of_atoms": 0.333, "formation_energy_eV_per_atom": -0.71, "structure_is_from": "the Materials Project"}], "energy_above_that_mixture_meV_per_atom": -3}, "notes_on_the_results": {"notes": ["An estimate puts this formula's other structure higher. It rests on a stored DFT result in VASP's r²SCAN, shifted by a fit to the scale of our DFT code's r²SCAN. Only the shift depends on a structure that a learned potential relaxed. The nearest is in space group Cmmm, and is estimated to lie about 5 meV per atom higher.", "The relaxed crystal is itself among the listed phases, one built by analogy with a form of Mg₂Pd₃Cu.", "No lower state came from starting with parallel spins."]}, "run_times": {"relaxation_and_ground_state": ["The learned potential PET-MAD, first guess at the structure, which DFT may not use (6 atoms): 10 s on 4 vCPUs (Intel Xeon).", "Our DFT code, r²SCAN single point, 5 runs (6 atoms): from 9 s (448 k-points, light settings) to 17 s (972 k-points) on 4 vCPUs (Intel Xeon), summing to 62 s.", "Our DFT code, r²SCAN relaxation (6 atoms, 525 k-points, 5 steps): 18 s on 4 vCPUs (Intel Xeon).", "Our DFT code, r²SCAN relaxation (6 atoms, 972 k-points, 5 steps): 7 s on 16 vCPUs (Intel Xeon).", "Our DFT code, r²SCAN single point with band energies (6 atoms, 486 k-points, bands at 231 k-points): 25 s on 4 vCPUs (Intel Xeon).", "Together these used 9.5 vCPU-minutes."]}}